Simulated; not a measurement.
{"compound": "Ga2(C7H10F6NO2)2(Me)4", "formula": "C18H32F12Ga2N2O4", "g_per_mol": 707.9, "ligands_with_charges_guessed_from_their_bond_lengths": {"C7H10F6NO2": "COCCNCC([O-])(C(F)(F)F)C(F)(F)F, bound by 1 N and 1 O to 2 metal atoms in the start", "Me": "[CH3-], bound by 1 C in the start"}, "crystal": "This packing is hypothetical. The start is the measured structure of In2(C7H10F6NO2)2(Me)4 (at 293 K, Tsung-Yi Chou et al., 2003, doi:10.1021/ic034588x; COD 4314280), with its In replaced by Ga. A real crystal of the compound, if there is one, may pack or join in another way, which would probably make it less volatile. As it's used here, it's in P2_1/c and is made of molecules, with 2 C18H32F12Ga2N2O4 in a primitive cell.", "method": "Plane-wave PAW DFT in VASP 6.6.1, at 520 eV, without spin–orbit coupling. rev-vdW-DF2 relaxed the crystal, with its cell and in its starting symmetry unless a mode at Γ proved clearly unstable, and the free molecule. r²SCAN-D4, r²SCAN+rVV10 and, in all but the dearest crystals, PBE0-D4 are single points on those structures. The compound is taken to stay this crystal and to evaporate whole: melting, other crystal forms, the loss of a ligand and decomposition weren't calculated, so a value doesn't show that it can be sublimed. Each molecule is in a cube that keeps it over 9 Å from its images, with a dipole correction. The crystal's k-mesh is 2×2×2 for its energies, in a primitive cell of 9.0×12.1×12.7 Å, and repeats over at least 10.5 Å for its relaxation. PBE0's exact exchange is cut off at 7 Å in both phases. No other size of molecule was tried in the vapour. Every method shares rev-vdW-DF2's harmonic vibrations. The crystal has no thermal expansion or disorder, which overstates the entropy of sublimation and the pressure. The gas is ideal, with one conformer and any mirror image. Above its melting point the real pressure is the liquid's, which is lower. The vibrations come from finite differences, of 0.007 Å in the gas and 0.007 Å in the crystal, in a cell of 280 atoms at one k-point, with Phonopy and no dipole–dipole correction. Imaginary modes count as real, and none as under 8 cm⁻¹. By our own approximation, each group that can turn has a weak further spring, so that its entropy tends to a free rotor's and doesn't grow without limit.", "known_errors": ["In a check against measurements, rev-vdW-DF2 met our marks for enthalpies and temperatures, but missed our mark for changes between like compounds. They're mostly halides, carbonyls, cyclopentadienyls and β-diketonates, with no amide or alkoxide. Some vibrations, single points and gases' shapes were redone after its first scores.", "On 69 measured crystals the enthalpy's mean error was 13% in rev-vdW-DF2, 13% in r²SCAN-D4, 19% in r²SCAN+rVV10 and 11% in PBE0-D4, with biases of +8%, +3%, +17% and +3%. Part of that is the measurements', as two of one compound differ by 13% on average, in the 39 that have several. In rev-vdW-DF2 the change between 92 like pairs was off by 14 kJ/mol (81% of its mean size), with the right sign in 40 of the 53 changes of 10 kJ/mol or more.", "On 29, the kelvins at which a measured pressure is reached were off by 8%, 12%, 8% and 12%, in that order of methods, and the pressures by a mean 1.0, 1.6, 1.0 and 1.7 powers of ten. For the 16 metal-organics, hypothetical packings included, log10 of the calculated pressure over the measured one averaged +1.2, +1.9, +0.1 and +2.4, and 9 M(acac)3's entropies of sublimation were 12 to 20% too high, which r²SCAN+rVV10's high enthalpies offset.", "Hypothetical packings were off by 24% in 25 enthalpies and 15% in 6 temperatures, in rev-vdW-DF2. The worst temperature, ZrBr4's, was off by -44%.", "A second DFT program, our DFT code, repeated 44 early crystals' static energies on the same structures. It differed by a mean 1.5% in r²SCAN+rVV10, but was always lower in rev-vdW-DF2: by 4 to 7% for compounds with carbon, and by up to 18% for halides.", "In small crystals, 680 eV (six tested) or finer grids (five) moved the static energies by 0.6% at most. Another 3 Å on the least vacuum and the mesh's least repeat (eleven) moved them by up to 0.3%, or 2% in SbI3. A larger cell for the vibrations moved six crystals' entropies by up to 1.6%, and their lowest optical modes by up to 7%, but in 39 whose first cell had forces of over 0.04 eV/Å it moved the entropy by up to 6%, and in 17 of those a low mode by 10 to 58%. ", "For a random 30 early molecules of over 35 atoms, a longer search of the gas's shapes, from another seed, gained at most 0.6 kJ/mol (0.3% of the static energy). "], "spin": {"net_unpaired_electrons": "0", "about": "No other spin of the crystal's own molecule was calculated. The monomer's spin was chosen separately."}, "sublimation": [{"change": "Ga2(C7H10F6NO2)2(Me)4, crystal → Ga2(C7H10F6NO2)2(Me)4, gas", "static_energy_kJ_per_mol": {"rev-vdW-DF2": 172.1, "r²SCAN-D4": 156.1, "r²SCAN+rVV10": 183.5, "PBE0-D4": 145.5, "range": "38.0 kJ/mol, 23% of their mean size"}, "enthalpy_at_298_K_kJ_per_mol": {"rev-vdW-DF2": 166.2, "r²SCAN-D4": 150.2, "r²SCAN+rVV10": 177.6, "PBE0-D4": 139.6, "range": "38.0 kJ/mol, 24% of their mean size"}, "entropy_at_298_K_and_1_bar_J_per_mol_K": 257, "zero_point_change_kJ_per_mol": -4.5}, {"change": "1/2 Ga2(C7H10F6NO2)2(Me)4, crystal → GaC9F6H16NO2 (the monomer), gas", "static_energy_kJ_per_mol": {"rev-vdW-DF2": 111.3, "r²SCAN-D4": 106.8, "r²SCAN+rVV10": 124.4, "PBE0-D4": 98.5, "range": "25.9 kJ/mol, 23% of their mean size"}, "enthalpy_at_298_K_kJ_per_mol": {"rev-vdW-DF2": 104.8, "r²SCAN-D4": 100.4, "r²SCAN+rVV10": 118.0, "PBE0-D4": 92.1, "range": "25.9 kJ/mol, 25% of their mean size"}, "entropy_at_298_K_and_1_bar_J_per_mol_K": 240, "zero_point_change_kJ_per_mol": -5.4}], "vapour_pressure_over_the_crystal": {"°C": [25, 75, 125], "log10_Pa": {"r²SCAN-D4": [0.0, 2.5, 4.3], "r²SCAN+rVV10": [-3.1, -0.2, 2.0], "PBE0-D4": [1.4, 3.7, 5.4]}, "K_at_which_it_is_133_Pa_(1_Torr)": {"rev-vdW-DF2": 355, "r²SCAN-D4": 340, "r²SCAN+rVV10": 401, "PBE0-D4": 312, "range": "89 K, 25% of their mean size"}, "share_of_the_molecules_there": {"Ga2(C7H10F6NO2)2(Me)4": {"rev-vdW-DF2": 7.4e-09, "r²SCAN-D4": 1.7e-07, "r²SCAN+rVV10": 1.3e-07, "PBE0-D4": 8.6e-08}, "GaC9F6H16NO2 (the monomer)": {"rev-vdW-DF2": 1.0, "r²SCAN-D4": 1.0, "r²SCAN+rVV10": 1.0, "PBE0-D4": 1.0}}}, "parts_of_the_first_static_energy_kJ_per_mol": {"parting_the_rigid_molecules_in_rev-vdW-DF2": 181.7, "their_relaxing_in_the_gas_in_rev-vdW-DF2": -9.6, "the_D4_term_of_r²SCAN-D4": 87.5, "the_D4_term_of_PBE0-D4": 130.9}, "in_rev-vdW-DF2": {"mean_bonds_Å": {"relaxed_crystal": {"Ga–O": 2.501, "Ga–C": 1.967, "Ga–N": 2.157}, "gas": {"Ga–O": 2.222, "Ga–C": 1.972, "Ga–N": 2.258}}, "crystal": {"density_g_per_cm3": 1.747, "short_contacts_between_molecules_Å": {"C···H": 2.54, "O···H": 2.42, "F···H": 2.47}, "lowest_optical_modes_at_Γ_cm-1": "20 25 25 32 32 33 34 37 38 40 42 42", "space_group": "P2_1/c", "hall_symbol": "-P 2ybc", "cell_Å_and_degrees": [8.992, 12.094, 12.715, 90.0, 103.319, 90.0], "fractional_sites": "Ga 0.4068 0.6449 0.5229; F 0.8272 0.5953 0.7175; F 0.9765 0.7159 0.6640; F 0.9348 0.5540 0.5843; F 0.6451 0.7764 0.3773; F 0.8804 0.8098 0.4665; F 0.8216 0.6494 0.3877; O 0.2834 0.9543 0.4578; O 0.6153 0.6037 0.5191; N 0.5067 0.8069 0.5566; C 0.1394 0.9522 0.3810; C 0.8671 0.6367 0.6279; C 0.7706 0.7292 0.4455; C 0.2741 0.9093 0.5604; C 0.7237 0.6849 0.5485; C 0.4356 0.8834 0.6217; C 0.6677 0.7838 0.6076; C 0.3659 0.6016 0.6628; C 0.2793 0.6568 0.3753; H 0.1591 0.9831 0.3040; H 0.0945 0.8671 0.3695; H 0.0548 0.0055 0.4073; H 0.2034 0.8332 0.5479; H 0.2203 0.9690 0.6063; H 0.4338 0.8436 0.6993; H 0.5038 0.9601 0.6385; H 0.7398 0.8573 0.6084; H 0.6730 0.7585 0.6914; H 0.4636 0.6224 0.7296; H 0.2628 0.6424 0.6769; H 0.3480 0.5117 0.6621; H 0.3046 0.5860 0.3280; H 0.1566 0.6547 0.3741; H 0.3044 0.7339 0.3367; H 0.4986 0.8446 0.4829"}, "gas": {"Ga2(C7H10F6NO2)2(Me)4": {"search": "The learned potential OrbMol-v2 relaxed 48 shaken starts, with any groups turned, and no other isomer tried. DFT relaxed the shape that it has in the crystal's start, and the potential's lowest. The second ended lower, by 2.0 kJ/mol.", "ligand_atoms_at_bonding_distance": "Ga has 2 C and 1 N and 2 O (×2)", "dipole_D": 3.36, "symmetry_within_0.3_Å": {"symmetry_number": 1, "is_chiral": true}, "lowest_modes_cm-1": "12 28 31 31 38 45 46 48 55 58 61 68", "structure_Å": "Ga 0.178 0.961 -1.384; Ga -0.656 -0.957 1.421; F -2.015 2.627 1.978; F -0.506 3.917 2.909; F -0.471 1.747 3.249; F 2.503 2.541 0.366; F 1.920 4.128 1.757; F 2.129 2.064 2.471; F 2.665 -2.233 -0.177; F 2.193 -4.148 -1.139; F 2.213 -2.309 -2.323; F -1.848 -2.910 -1.602; F -0.271 -4.150 -2.503; F -0.393 -2.009 -2.972; O 1.675 4.099 -3.566; O -3.604 -3.721 2.231; O 0.098 1.236 0.569; O 0.136 -1.289 -0.351; N 0.270 3.230 -1.311; N -1.071 -3.151 1.195; C 2.481 3.772 -4.696; C -4.849 -3.249 2.738; C -0.694 2.700 2.312; C 1.693 2.819 1.434; C 1.870 -2.814 -1.113; C -0.524 -2.915 -1.975; C 0.326 3.666 -3.716; C -2.526 -3.494 3.133; C 0.203 2.525 1.049; C 0.365 -2.592 -0.740; C -0.387 3.957 -2.412; C -1.255 -3.929 2.434; C -0.274 3.574 0.005; C 0.055 -3.622 0.392; C -1.661 0.793 -2.087; C 1.976 0.713 -2.142; C 0.714 -1.100 2.830; C -2.536 -0.362 1.323; H 2.101 4.266 -5.609; H 3.494 4.133 -4.481; H 2.507 2.679 -4.861; H -5.608 -3.460 1.975; H -4.813 -2.160 2.928; H -5.118 -3.770 3.676; H 0.298 2.581 -3.944; H -0.169 4.205 -4.548; H -2.476 -2.420 3.405; H -2.665 -4.078 4.065; H -1.435 3.626 -2.479; H -0.378 5.048 -2.224; H -0.389 -3.756 3.092; H -1.311 -5.013 2.212; H -0.020 4.601 0.319; H -1.369 3.492 -0.060; H -0.109 -4.629 -0.029; H 0.933 -3.674 1.054; H -2.084 -0.184 -1.822; H -2.320 1.569 -1.666; H -1.679 0.882 -3.185; H 2.637 0.233 -1.409; H 1.941 0.082 -3.041; H 2.412 1.686 -2.414; H 1.273 -2.046 2.752; H 0.269 -1.041 3.836; H 1.433 -0.278 2.727; H -2.644 0.472 0.621; H -2.891 -0.022 2.309; H -3.183 -1.187 0.987; H 1.273 3.444 -1.355; H -1.944 -3.209 0.657"}, "GaC9F6H16NO2 (the monomer)": {"search": "The learned potential OrbMol-v2 relaxed 40 shaken starts, with its groups turned and its ligands swung about the metal. DFT relaxed the shape that it has in the crystal's start, and the potential's lowest. They ended within 0.3 kJ/mol.", "net_unpaired_electrons": 0, "ligand_atoms_at_bonding_distance": "Ga has 2 C and 1 N and 1 O", "dipole_D": 7.27, "symmetry_within_0.3_Å": {"symmetry_number": 1, "is_chiral": true}, "lowest_modes_cm-1": "24 33 44 48 70 75 84 91 94 114 120 124", "structure_Å": "Ga 0.369 -0.422 -1.672; F 0.432 -2.756 1.484; F -0.110 -1.522 3.215; F 1.986 -1.650 2.565; F 0.532 1.995 0.983; F 0.299 1.179 3.009; F 2.236 1.051 1.990; O -2.458 2.308 -1.937; O 1.245 -0.589 0.017; N -1.249 0.315 -0.481; C -2.410 3.178 -3.066; C 0.711 -1.581 2.118; C 0.906 0.951 1.805; C -2.751 0.962 -2.290; C 0.481 -0.393 1.137; C -2.610 0.133 -1.028; C -1.050 -0.337 0.828; C -0.249 -2.179 -2.320; C 1.120 1.091 -2.679; H -1.631 2.854 -3.781; H -3.386 3.209 -3.584; H -2.165 4.178 -2.689; H -2.044 0.609 -3.070; H -3.778 0.871 -2.694; H -2.763 -0.933 -1.254; H -3.367 0.449 -0.288; H -1.611 0.171 1.629; H -1.422 -1.368 0.743; H 0.616 -2.765 -2.664; H -0.736 -2.753 -1.517; H -0.947 -2.090 -3.167; H 2.196 0.927 -2.837; H 0.648 1.208 -3.666; H 1.002 2.028 -2.114; H -1.087 1.326 -0.396"}}}, "doubts": ["Some of these results are doubtful; see the notes after them."], "notes_on_the_results": {"doubts": ["The molecule's bonds changed as the crystal relaxed, so its start may be wrong.", "In the gas Ga–O is over 6% from the crystal's length, so the molecule's own bonding changes as it leaves."]}, "run_times": ["r²SCAN single point on a molecule, to choose its spin, in VASP (70 atoms): 101 s on 32 vCPUs (Intel Xeon).", "rev-vdW-DF2 relaxation of a crystal and its cell in VASP (140 atoms): 2,444 s on 16 vCPUs (AMD EPYC).", "rev-vdW-DF2 force constants of a crystal by finite differences in VASP, 14 runs (280 atoms): 2,008 to 4,894 s each on 32 vCPUs (AMD EPYC, Intel Xeon).", "phonons and free energies from the force constants, in Phonopy (140 atoms): 5 s on 4 vCPUs (AMD EPYC).", "single points on a crystal, up to r²SCAN+rVV10, in VASP (140 atoms): 744 s on 16 vCPUs (AMD EPYC).", "single points on a crystal, up to PBE0, in VASP (140 atoms): 7,979 s on 32 vCPUs (Intel Xeon).", "rev-vdW-DF2 single point on a molecule in its crystal's shape, in VASP (70 atoms): 324 s on 32 vCPUs (AMD EPYC).", "a search of a molecule's shapes, with the learned potential OrbMol-v2, 4 runs (35 to 70 atoms): 50 to 478 s each on 8 vCPUs (AMD EPYC, Intel Xeon).", "rev-vdW-DF2 relaxation of a molecule in VASP, 2 runs (70 atoms): 1,184 to 2,043 s each on 32 vCPUs (AMD EPYC, Intel Xeon).", "rev-vdW-DF2 force constants of a molecule by finite differences in VASP, 15 runs (70 atoms): 1,882 to 4,115 s each on 32 vCPUs (AMD EPYC, Intel Xeon).", "single points on a molecule, up to r²SCAN+rVV10, in VASP (70 atoms): 733 s on 32 vCPUs (AMD EPYC).", "single points on a molecule, up to PBE0, in VASP (70 atoms): 2,005 s on 32 vCPUs (AMD EPYC).", "r²SCAN single point on a molecule, to choose its spin, in VASP (35 atoms): 63 s on 16 vCPUs (Intel Xeon).", "rev-vdW-DF2 relaxation of a molecule in VASP, 2 runs (35 atoms): 672 to 1,078 s each on 16 vCPUs (AMD EPYC).", "rev-vdW-DF2 force constants of a molecule by finite differences in VASP, 5 runs (35 atoms): 1,820 to 2,368 s each on 16 vCPUs (AMD EPYC, Intel Xeon).", "single points on a molecule, up to r²SCAN+rVV10, in VASP (35 atoms): 485 s on 16 vCPUs (AMD EPYC).", "single points on a molecule, up to PBE0, in VASP (35 atoms): 353 s on 16 vCPUs (AMD EPYC)."]}